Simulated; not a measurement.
{"material": "amorphous Sc₀.₇Mg₀.₃O₁.₃₅ on 4H-SiC", "family": "amorphous insulators on GaN and silicon carbide", "design": {"channel": "4H-SiC", "host": "Sc", "guest": "Mg", "share": 0.3, "nitrogen": 0}, "what": "band alignment of amorphous Sc₀.₇Mg₀.₃O₁.₃₅ on 4H-SiC(0001)", "method": "The line-up is the mean of 4 stacks in r²SCAN, and the insulator's edges are the median of 6 vibrating cells in dielectric-dependent PBE0. All were quenched with the learned potential PET-MAD. The channel's edges are HSE06's, with spin–orbit coupling. The code is our DFT code, but for the channel's lattice and spin–orbit shift and the permittivity, which are VASP's. The interfaces are abrupt, with no interlayer. A stack has a gap if r²SCAN gives it over 0.3 eV at its one k-point. The others are averaged in, and the barriers are unsound if they are the majority. VASP is version 6.6.1, in our patched build r9 for the channel, and our patched build r10 for the permittivity. Stacks and cells of the glass are tested by their structures, with limits of our own, and those that fail are left out of the means. A stack fails if no chain of bonds leads through its insulator, if it holds a molecule of N₂, or if it partly crystallised. A cell of the glass fails for either of the last two reasons, and also counts as partly crystallised if neighbouring cations' bond-order vectors q₆ overlap by over 0.5 on average. One with a bond between two anions is also run in r²SCAN on 2×2×2 k-points, and fails unless it has a gap of at least 0.5 eV there. Any that fail several tests are counted under only one. The method's own check against measurements was made without these tests. PET-MAD gives forces in two ways, as the gradient of its energy and by a quicker direct prediction, which needn't agree with it. The glass alone was quenched with the gradient. The stacks, and the glasses in the method's own check against measurements, were quenched with the direct forces. On average, the middles of the stacks' films are 82% as dense as the glass. The optical permittivity is from r²SCAN in VASP.", "check_against_measurements": {"summary": "Barriers for holes were compared with 18 photoemission values from three groups, mostly of simple oxides on GaN. A change of insulator within one group's values was 0.63 eV off, against 1.03 eV for predicting no change, but among the metal oxides alone it was hardly better than predicting no change. Barriers for electrons failed the same check (1.6 eV off, no better than no change), and oxynitrides, the interface's own dipole and the other properties are unchecked.", "properties": {"barrier for holes": {"bar": "missed, with an error in a change of 0.63 eV, where 0.5 was allowed and predicting no change gives 1.03", "least_change_taken_as_resolved": "0.65 eV"}}, "failed": {"barrier for electrons": "an error in a change of 1.63 eV, against a bar of 0.50 and 1.60 for predicting no change"}}, "known_limit": "Against 12 measured cases on GaN and SiC, ten of this method's conduction edges were within about 0.8 eV, as often high as low. MgO's was about 3 eV too low, and that of an oxide of Al and Ti 1.5 eV too high. So a change in the barrier for electrons between insulators was no better than predicting none.", "caveats": ["By our own rule, a cell is partly crystallised if its cations' strongest Bragg peak is over half a perfect crystal's. Glassy ones have 0.15 to 0.4 of it, and some lie between.", "The hybrid's gaps of these glasses can miss those of real films by about 2 eV either way. Silica's is 9.9 eV against a measured 8.9 (Afanas'ev and Stesmans, 2000), and MgO's barriers on GaN are 2.3 eV for holes and 0.1 for electrons, against a measured 1.2 and 2.8 (Supardan and colleagues, 2019)."], "percent_of_stacks_with_a_gap": null, "channel_gap_ev": 3.137, "values": {"electron_barrier_ev": null, "hole_barrier_ev": null, "insulator_gap_ev": 6.008, "density_g_cm3": 3.499, "optical_permittivity": 3.841}, "standard_errors_of_sampling": {"electron_barrier_ev": null, "hole_barrier_ev": null, "insulator_gap_ev": 0.06, "density_g_cm3": 0.015, "optical_permittivity": 0.017}, "tests_of_the_structures": {"stacks": {"calculated": 10, "passed": 4, "partly_crystallised": 6}, "cells_of_the_glass": {"calculated": 6, "passed": 6}}, "definitions": "The barrier for holes is the channel's valence edge less the insulator's, and that for electrons is the insulator's conduction edge less the channel's. By our own rule, the glass's valence edge passes over one filled level for every 20 anions, which in oxides usually puts it 0.2 to 0.7 eV under the highest, and with nitrogen can put it further. Its conduction edge passes over up to as many empty levels that are spread over fewer than ten atoms.", "notes_on_the_results": {"why_null": "Values of percent_of_stacks_with_a_gap, electron_barrier_ev and hole_barrier_ev that aren't known to be sound are left out."}, "run_times": ["r²SCAN and HSE06 on the channel's crystal in our DFT code (8 atoms): 8 s on 16 vCPUs (Intel Xeon).", "melt and quench of the insulator on the channel with PET-MAD, 10 runs (281 atoms): 958 to 2,313 s each on 16 vCPUs (AMD EPYC, Intel Xeon).", "r²SCAN relaxation of the stack in our DFT code, 10 runs (377 atoms): 169 to 602 s each on 16 vCPUs (AMD EPYC, Intel Xeon).", "melt, quench and vibrations of the glass with PET-MAD, on its energy's gradient, 6 runs (113 atoms): 3,272 to 5,153 s each on 4 vCPUs (AMD EPYC, Intel Xeon).", "r²SCAN relaxation of the glass in our DFT code, 6 runs (113 atoms): 91 to 219 s each on 16 vCPUs (AMD EPYC).", "levels of the glass in our DFT code, once with HSE06 and twice with dielectric-dependent PBE0, 6 runs (113 atoms): 243 to 772 s each on 16 vCPUs (AMD EPYC, Intel Xeon)."]}